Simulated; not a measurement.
{"formula": "C15H21BrO", "space_group": "P2_1", "property": "effective masses", "method": {"name": "r²SCAN+rVV10 without spin–orbit coupling or phonons, as the bare bands' conductivity masses, averaged over each edge's carriers at 300 K", "program": "The DFT code and BoltzTraP2 26.3.1"}, "notes": ["A carrier's mass is the harmonic mean over directions.", "The distance to the next band is the least at one k-point, among the states within 0.1 eV of the edge.", "A density-of-states mass gives the effective density of states at 300 K, and can lie under the conductivity mass where a band isn't parabolic.", "Values are capped at 50 mₑ. A heavier mass is only rough, and the interpolation's noise can make it far too light.", "Coordinates of k are in the reciprocal axes of the conventional cell.", "The remaining notes are on the crystal's structure and ground state.", "In a crystal of molecules, the gap in r²SCAN+rVV10 was typically 35 to 45% narrower than by G₀W₀ in our tests."], "values": {"electron_mass_mₑ": 6.7, "electron_masses_by_direction_mₑ": {"along b": 4.0, "at 2° from [101]": 5.9, "along [10−1]": 31}, "electron_density_of_states_mass_mₑ": 6.1, "effective_density_of_conduction_states_at_300_K_per_cm3": 3.8e+20, "conduction_bottom_at": "zone-boundary point k = (0.5, 0, −0.5)", "distance_to_the_next_conduction_band_eV": 0.0, "hole_mass_mₑ": 20, "hole_masses_by_direction_mₑ": {"along b": 14, "at 21° from [101]": 17, "at 21° from a": "over 50"}, "hole_density_of_states_mass_mₑ": 11, "effective_density_of_valence_states_at_300_K_per_cm3": 9.7e+20, "valence_top_at": "zone-boundary point k = (0, 0, 0.5)", "distance_to_the_next_valence_band_eV": 0.0}, "structure": {"cell": {"a": 7.034, "b": 12.124, "c": 7.399, "beta": 91.98}, "sites": [["C", "2a", 0.0086, 0, 0.3136], ["C", "2a", 0.0331, 0.5436, 0.5021], ["C", "2a", 0.0518, 0.6722, 0.5204], ["C", "2a", 0.0908, 0.9956, 0.6481], ["C", "2a", 0.1142, 0.5527, 0.833], ["C", "2a", 0.2568, 0.5398, 0.4832], ["C", "2a", 0.2634, 0.6559, 0.571], ["C", "2a", 0.3027, 0.5908, 0.7561], ["C", "2a", 0.3221, 0.7244, 0.019], ["C", "2a", 0.3753, 0.4922, 0.6423], ["C", "2a", 0.4071, 0.2042, 0.1933], ["C", "2a", 0.4145, 0.7382, 0.5177], ["C", "2a", 0.4352, 0.6438, 0.9043], ["C", "2a", 0.4772, 0.2925, 0.3231], ["C", "2a", 0.4788, 0.0521, 0.9767], ["H", "2a", 0.0407, 0.2148, 0.3861], ["H", "2a", 0.0595, 0.0333, 0.7777], ["H", "2a", 0.0361, 0.7105, 0.3869], ["H", "2a", 0.033, 0.6222, 0.8852], ["H", "2a", 0.0692, 0.9065, 0.6588], ["H", "2a", 0.1354, 0.494, 0.9436], ["H", "2a", 0.2411, 0.0092, 0.6226], ["H", "2a", 0.2302, 0.6796, 0.1095], ["H", "2a", 0.2312, 0.7793, 0.9371], ["H", "2a", 0.2979, 0.5268, 0.3439], ["H", "2a", 0.3456, 0.4092, 0.6925], ["H", "2a", 0.3183, 0.1445, 0.2622], ["H", "2a", 0.3498, 0.8017, 0.4307], ["H", "2a", 0.3567, 0.3384, 0.3736], ["H", "2a", 0.3768, 0.0025, 0.0499], ["H", "2a", 0.4175, 0.7753, 0.1031], ["H", "2a", 0.405, 0.0875, 0.8584], ["H", "2a", 0.4107, 0.4969, 0.0699], ["H", "2a", 0.4333, 0.8514, 0.7466], ["H", "2a", 0.473, 0.9976, 0.3841], ["H", "2a", 0.4811, 0.1951, 0.5639], ["O", "2a", 0.1295, 0.931, 0.284], ["Br", "2a", 0.2181, 0.2722, 0.0168]], "relaxed_in": "r²SCAN+rVV10", "starting_structure": "a measured one from the Crystallography Open Database"}, "ground_state": {"method": "r²SCAN+rVV10", "program": "dft", "energy_above_hull_meV_per_atom": 145, "magnetic_order": "none"}, "notes_on_the_results": {"notes": ["Holes, whose edge lies at the zone-boundary point k = (0, 0, 0.5): 14.1 mₑ along b, 16.8 at 21° from [101] and 62 at 21° from a, with a harmonic mean of 20.5. Their density-of-states mass, with all bands and valleys, is 11.4 mₑ. At the edge's own wavevector, the next band lies 0.10 eV lower. Among the states within 0.1 eV of the edge, that vertical distance falls to zero.", "The remaining notes are on the crystal's structure and ground state.", "Its volume ends 7% smaller than in the measured structure from which it began. The calculation leaves out thermal and zero-point expansion."], "on_the_method": {"known_error": "We have no test on crystals of molecules or on bands as narrow as its electrons' and holes', whose masses depend strongly on the functional, and whose real carriers often hop as small polarons."}}, "run_times": {"this_property": ["r²SCAN+rVV10 single point with band energies, 5 runs (76 atoms, 18 k-points): from 53 s (bands at 207 k-points) to 4.5 min (bands at 320 k-points) on 16 vCPUs, summing to 9.7 min.", "BoltzTraP2, band interpolation and Boltzmann transport (76 atoms, 6 bands, 313 irreducible k-points): 8 s on 4 vCPUs (AMD EPYC).", "Together these used 2.6 vCPU-hours."]}}